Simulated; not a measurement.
{"material": "amorphous Ta₅₉Al₄₁ oxide", "nominal_atomic_percent": {"Al": 13.27, "O": 67.64, "Ta": 19.09}, "how_its_cells_were_made": "The learned potential PET-MAD-S 1.6 cooled 6 melts of about 99 atoms (starting temperature 3800 to 4400 K) at 85 to 97 K/ps, with its pressure corrected to DFT's, to 45% of their starting temperature, and then to 300 K in a few ps. VASP, in r²SCAN+rVV10 without spin, then relaxed each glass's atoms and volume at 0 K. Springs kept the hot anions from pairing. So fast a quench leaves more disorder than a real glass has, and the composition may really crystallise or unmix.", "cells": 6, "density": {"method": "The volume that VASP's r²SCAN+rVV10 gave after the learned potential's quench.", "known_error": "It was 4% from the measured density (root mean square) in 45 oxide glasses and dense films.", "g_per_cm3": 6.26}, "thermal_conductivity": {"method": "Calculated by the harmonic theory of Allen and Feldman, in r²SCAN+rVV10 without spin, by our plane-wave PAW DFT code. That relaxed each cell's atoms again at its volume, to 0.003 eV/Å, and found its force constants by perturbation theory, at 500 eV and Γ. They were interpolated to 4×4×4 wavevectors, with the long-ranged forces of the Born charges. A mode's diffusivity sums its couplings to the others by the heat flux, and we gave that sum's delta function a Gaussian's standard deviation of 1.2 to 1.3 meV, which is four spacings of the lower half of the modes. The modes have Bose–Einstein statistics, and the structure is frozen at every temperature. Anharmonicity, the long free paths of sound waves, any electrons' heat and a film's interfaces are left out.", "known_error": "It usually reads low, and it failed its check on films. For about 55 bulk oxide glasses at room temperature, it gave a median 0.8 of the measured value, and 0.65 to 1.1 for eight in ten. About a quarter of those were measured as diffusivities, which we multiplied by our own heat capacities. For 19 oxide and nitride films the median was 0.8 too, but that range was 0.5 to 1.6, and it predicted the changes between one laboratory's films no better than assuming none. In–Zn and In–Ga–Zn oxides read 0.45 to 0.75, and no oxide of Hf or Zr could be checked. Other temperatures are nearly unchecked, and the cold values can be much lower still, as Si₃N₄'s was at 100 K.", "numerical_tests": "In tests on three to fourteen oxide cells each, other k-points, a higher cutoff or HSE06 moved the value at 300 K by under 2%. Twice the atoms moved Al₂O₃'s by 2%, and SiO₂'s by −1 ± 8%. VASP's force constants, with our own sum, agreed within 3% in two cells.", "cautions": ["Some of these results are doubtful; see the notes after them."], "at_300_k_w_per_m_k": 0.722, "its_standard_error_over_the_cells": 0.02, "by_cell_at_300_k_w_per_m_k": {"1": 0.659, "2": 0.744, "3": 0.757, "4": 0.697, "5": 0.665, "6": 0.809}, "thermal_diffusivity_at_300_k_mm2_per_s": 0.322, "by_temperature_w_per_m_k": {"100 K": 0.343, "150 K": 0.482, "200 K": 0.585, "250 K": 0.663, "300 K": 0.722, "400 K": 0.801, "500 K": 0.848, "600 K": 0.877}, "notes_on_the_results": {"cautions": ["In cell 2, some interpolated modes away from Γ are imaginary, and are left out."]}}, "minimum_thermal_conductivity": {"method": "Cahill and Pohl's formula, for comparison, with the speeds of sound from Voigt's averages of VASP's r²SCAN+rVV10 elastic constants. For those a learned potential proposed how the ions follow a strain.", "known_error": "For about 75 oxides and nitrides, the value at 300 K was a median 1.0 times the measured one, and 0.7 to 1.6 for eight in ten. Such cells' Young's moduli average about a fifth under the measured ones, so the speeds are probably a tenth low.", "longitudinal_and_transverse_speeds_km_per_s": [4.42, 2.52], "at_300_k_w_per_m_k": 0.87, "at_high_temperature_w_per_m_k": 0.95}, "thermodynamics": {"method": "Our harmonic sums over the same r²SCAN+rVV10 modes of our DFT code, at constant volume.", "known_error": "They weren't checked against measurements. They leave out anharmonicity, expansion, the glass transition and the configurational entropy.", "heat_capacity_j_per_g_k": {"100 K": 0.14, "150 K": 0.214, "200 K": 0.274, "250 K": 0.321, "300 K": 0.358, "400 K": 0.408, "500 K": 0.439, "600 K": 0.458}, "vibrational_entropy_at_300_k_j_per_k_and_mole_of_atoms": 17.9, "zero_point_energy_mev_per_atom": 78.9}, "vibrations": {"method": "Our sums over the same harmonic r²SCAN+rVV10 modes and Allen–Feldman diffusivities of our DFT code, with the cells pooled. A participation ratio is 1 where all atoms share a mode's energy equally.", "known_error": "They weren't checked against measurements. In four cells of various glasses, VASP's wavenumbers agreed within about 5 cm⁻¹ (root mean square). So small a cell describes the lowest band poorly, and overstates a localised mode's participation ratio.", "columns": ["per cent of the modes", "their mean diffusivity in mm²/s", "per cent of the conductivity at 300 K", "their mean participation ratio at Γ", "per cent of the infrared intensity at Γ, by the Born charges of every cell"], "by_wavenumber_per_cm": {"0 to 100": [8.7, 0.539, 20.6, 0.2, 0.5], "100 to 200": [14.8, 0.334, 20.9, 0.32, 3.0], "200 to 300": [15.3, 0.339, 20.4, 0.41, 8.0], "300 to 400": [13.9, 0.313, 15.4, 0.4, 11.6], "400 to 500": [11.3, 0.228, 8.0, 0.3, 10.6], "500 to 600": [10.2, 0.19, 4.9, 0.26, 17.2], "600 to 700": [7.9, 0.216, 3.5, 0.21, 19.3], "700 to 800": [6.8, 0.275, 3.1, 0.22, 14.9], "800 to 900": [5.3, 0.3, 2.1, 0.2, 8.6], "900 to 1000": [4.8, 0.208, 1.0, 0.12, 5.4], "1000 to 1100": [1.0, 0.095, 0.1, 0.06, 0.9]}}, "dielectric_response": {"method": "Perturbation theory in r²SCAN+rVV10 by our DFT code, on a shifted 2×2×2 mesh, with the ions' part from the harmonic modes at Γ. One soft mode can dominate that part in a cell, so these are medians over every cell.", "known_error": "These weren't themselves checked against measurements. In 356 oxide cells both constants were a median 2% above those of a method in VASP, whose static constant erred by about 25% against measured oxides. That one was 1.6 to 1.8 times too high for five of nine films with much La or Zr, and only 0.4 to 0.6 of the four highest measured constants, those of Nb₂O₅, SrTa₂O₆, LaLuO₃ and a bismuth borate.", "electronic_dielectric_constant": 3.65, "static_dielectric_constant": 12.7, "mean_born_charges_e": {"Al": 3.18, "O": -2.15, "Ta": 5.39}}, "run_times": ["r²SCAN+rVV10 relaxation, perturbation theory with a field and Allen–Feldman sums in our DFT code, 6 runs (98 to 99 atoms): 422 to 522 s each on 16 vCPUs (AMD EPYC)."]}